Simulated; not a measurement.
{"material": "amorphous SiO₂/largely crystalline HfO₂ with an oxide layer of Be, at 3.6×10¹⁴ cations/cm²", "family": "thinner and thicker dipole layers between amorphous silica and largely crystalline hafnia", "design": {"dopant": "Be", "codopant": null, "share": 50, "cations": 4}, "added_cations_1e14_per_cm2": {"Be": 3.63}, "method": "Learned potentials made this structure. NEP89 quenched the two films, and PET-MAD relaxed them, and then, with every mass set to 25 u, melted the middle of the stack at 5000 K, held it at 3200 K for 4.5 ps, cooled it to 1400 K in 9 ps and then to 100 K, and relaxed it. r²SCAN at 500 eV (PAW, Γ point, dipole correction) then relaxed it for up to 12 steps, towards 0.12 eV/Å. Atoms tagged 0 stayed where the potentials put them, and those tagged 2 moved as one body. The undoped stacks' and crystalline oxides' values were calculated beforehand in the DFT code, with the same PAW files. A threshold shift is the vacuum step of a blank, which is the same stack with a layer of HfO₂, less this stack's. The blank's layer has as many cations as this one. What HSE06 adds to the blank is taken from a blank with eight. No cell was tested for whether bonds still join the silica to the hafnia.", "check_against_measurements": "At this dose the method failed its check. With La, Al and Y, mean shifts from the blank were 0.165 V off, where predicting no shift gives 0.166, though the three came out in the measured order. From the stack with no layer, which wasn't the check's zero, they were 0.05 V off. The measured values were interpolated or scaled from other doses, and the other elements and quantities are unchecked at this one. No measured shift was compared for Be.", "limits": "There is no silicon channel, gate metal or fixed charge, and the layer was put at the interface by hand. The potentials have no explicit long-range electrostatics. PET-MAD's energies favour large dipoles more than r²SCAN's do, so it probably exaggerates differences between layers. The slab's free faces can set its gap. The melt's height is fixed by an assumed volume for each oxide, which the added thickness mostly repeats.", "note": "This is one small glass. Its step scatters from glass to glass by 0.6 to 1.2 V, depending on the layer, so only the mean of many is a prediction. A state's shares are as the DFT code divides it among the atoms, and another division would give other shares.", "zero_of_the_shifts": "The blank only adds HfO₂ to HfO₂, which should shift nothing, yet its vacuum step lies 0.21 ± 0.05 V from that of the stack with no layer, for an unknown cause. So the zero of these shifts is unsure by about that much, and those from the blank were mostly more negative than the measured ones.", "threshold_shift_of_all_cells_V": {"mean": 0.007, "standard_error": 0.064, "cells": 128, "mean_from_the_stack_with_no_layer": 0.22}, "r2SCAN": {"vacuum_step_hafnia_less_silica_eV": -1.687, "slab_gap_eV": 4.427, "highest_filled_state_shares": {"Si": 0.03, "O": 0.95, "Hf": 0.01, "Be": 0.01}, "lowest_empty_state_shares": {"Si": 0.0, "O": 0.4, "Hf": 0.6, "Be": 0.0}, "threshold_shift_V": 0.247, "largest_force_left_eV_per_angstrom": 0.494, "dopants": {"Be": {"effective_coordination_number": 3.17, "oxygen_bond_angstrom": 1.575, "share_of_its_oxygens_on_Si": 0.6, "share_of_its_oxygens_on_Hf": 0.5}}, "Si_O_Si_bridges": 43, "oxygens_on_one_Si": 10, "O_O_bonds": 0}, "structure_from_the_learned_potentials": {"cell_angstrom": [10.5, 10.5, 27.0], "elements": "Si Si Si O O Si O Si O O O O O Si O Si O Si O O O Si O O Si O O O O O Si Si Si O Si Si O Si O O O O Si O Si O O O O O Si Si O O O Si Si O O O Si O O Si O O O O O O O O O O Hf O Hf Hf Hf O O Hf O O O O O O Hf Hf O Hf Hf O O Hf Hf O O Hf Hf Hf O O O Hf O Hf O Hf Hf O O O O O Hf O O Hf O O O O O O O O O O Hf O O O O O Hf O O Hf O O O Hf Be O O Be O O Be Be", "tags": "01111111100001010101110111110010001100111110011111000000000100001001011121112222112112211221212212122121211122121112112211112121121122212122222111111111", "positions_angstrom": [[6.223, 4.49, 6.507], [6.853, 3.324, 9.385], [8.886, 3.675, 11.212], [2.177, 3.165, 13.274], [5.308, 5.475, 12.352], [0.822, 5.974, 10.345], [1.04, 5.058, 9.044], [8.701, 6.586, 11.539], [9.778, 6.468, 10.325], [4.187, 0.811, 5.856], [7.568, 8.087, 5.958], [6.368, 3.982, 8.035], [7.666, 4.291, 5.759], [4.472, 5.912, 13.678], [9.73, 7.758, 7.439], [1.162, 2.431, 14.33], [4.166, 2.169, 8.051], [7.927, 0.799, 12.276], [9.373, 4.705, 7.693], [8.956, 10.263, 13.072], [4.493, 9.858, 12.927], [4.26, 9.763, 11.316], [4.89, 8.663, 6.311], [9.109, 7.594, 12.687], [4.884, 4.79, 10.921], [5.584, 3.395, 10.42], [7.304, 7.0, 10.83], [7.424, 0.11, 10.886], [3.679, 10.112, 8.15], [10.27, 10.38, 7.167], [7.511, 0.296, 9.256], [9.988, 9.17, 8.181], [6.169, 7.696, 6.767], [6.127, 0.39, 8.332], [6.004, 7.375, 9.914], [2.315, 4.491, 12.374], [9.416, 6.224, 5.41], [9.2, 7.764, 5.904], [8.487, 2.318, 11.97], [10.078, 3.314, 10.176], [5.168, 8.557, 10.65], [1.481, 8.091, 14.445], [1.382, 8.82, 10.394], [8.571, 9.499, 8.858], [10.389, 3.931, 8.706], [5.111, 5.992, 9.841], [7.759, 1.959, 9.182], [7.831, 4.33, 10.182], [1.801, 7.226, 10.474], [0.134, 9.245, 11.272], [9.216, 4.729, 6.063], [3.746, 9.859, 6.53], [6.428, 7.874, 8.391], [5.076, 3.48, 5.901], [2.205, 9.547, 5.989], [0.645, 10.102, 5.834], [0.906, 2.618, 6.164], [0.977, 9.071, 8.801], [0.717, 1.18, 5.362], [3.36, 4.301, 11.171], [3.995, 2.358, 6.43], [5.842, 6.102, 6.469], [2.51, 2.918, 6.038], [4.596, 0.791, 8.813], [4.564, 0.647, 10.429], [0.59, 2.769, 7.784], [10.373, 3.712, 5.487], [2.704, 9.541, 10.949], [10.183, 8.895, 5.138], [4.575, 7.384, 14.256], [4.69, 4.695, 14.703], [2.821, 5.811, 13.282], [9.709, 4.673, 20.039], [6.008, 0.491, 15.99], [8.045, 4.871, 16.651], [0.981, 6.002, 18.214], [0.96, 0.538, 20.332], [6.209, 8.447, 21.429], [2.705, 3.2, 21.432], [6.209, 9.921, 20.04], [1.521, 2.886, 15.915], [9.616, 1.585, 17.436], [6.208, 1.948, 19.847], [0.941, 0.891, 18.07], [4.472, 8.271, 16.97], [4.457, 1.904, 21.804], [0.959, 1.909, 21.805], [4.448, 0.579, 18.264], [6.053, 1.655, 17.574], [9.708, 3.202, 21.432], [2.71, 9.923, 20.046], [9.695, 7.632, 17.797], [6.206, 3.199, 21.431], [10.208, 3.08, 13.93], [0.959, 7.157, 21.805], [9.712, 8.451, 21.433], [4.859, 9.267, 14.847], [2.709, 1.951, 19.846], [6.744, 8.832, 14.925], [4.458, 0.537, 20.331], [4.456, 5.785, 20.325], [7.847, 10.465, 15.008], [6.212, 7.197, 19.842], [4.512, 6.011, 18.245], [7.954, 1.904, 21.803], [1.12, 9.695, 15.469], [6.369, 6.064, 16.341], [2.812, 1.384, 17.425], [7.96, 7.154, 21.798], [0.958, 5.79, 20.329], [6.276, 7.499, 17.713], [0.955, 4.351, 21.858], [6.543, 3.58, 17.12], [9.754, 3.652, 17.243], [2.946, 10.454, 16.036], [4.457, 4.345, 21.853], [0.779, 4.894, 16.447], [0.573, 5.446, 14.471], [9.715, 1.953, 19.848], [2.709, 8.449, 21.432], [2.735, 5.657, 16.416], [4.133, 2.861, 17.151], [8.454, 4.438, 14.752], [7.905, 0.936, 18.192], [7.957, 4.346, 21.854], [7.995, 6.088, 18.304], [9.711, 9.923, 20.045], [7.947, 8.559, 17.624], [8.507, 1.878, 15.711], [6.208, 4.67, 20.04], [2.778, 7.239, 17.695], [9.722, 10.183, 16.129], [4.46, 7.152, 21.798], [2.707, 7.2, 19.845], [9.719, 7.203, 19.846], [1.107, 0.842, 14.284], [7.957, 5.785, 20.327], [9.658, 6.255, 16.401], [2.705, 4.673, 20.043], [7.958, 0.535, 20.332], [4.461, 9.594, 21.856], [7.957, 9.595, 21.857], [0.961, 9.599, 21.862], [4.745, 4.705, 16.634], [9.632, 9.003, 12.353], [8.959, 4.986, 12.263], [0.976, 5.055, 11.702], [1.54, 6.62, 14.08], [6.917, 0.981, 13.504], [1.121, 8.433, 17.28], [9.749, 4.746, 13.819], [8.862, 2.947, 14.698]]}, "structure_after_r2SCAN": {"cell_angstrom": [10.5, 10.5, 27.0], "elements": "Si Si Si O O Si O Si O O O O O Si O Si O Si O O O Si O O Si O O O O O Si Si Si O Si Si O Si O O O O Si O Si O O O O O Si Si O O O Si Si O O O Si O O Si O O O O O O O O O O Hf O Hf Hf Hf O O Hf O O O O O O Hf Hf O Hf Hf O O Hf Hf O O Hf Hf Hf O O O Hf O Hf O Hf Hf O O O O O Hf O O Hf O O O O O O O O O O Hf O O O O O Hf O O Hf O O O Hf Be O O Be O O Be Be", "tags": "01111111100001010101110111110010001100111110011111000000000100001001011121112222112112211221212212122121211122121112112211112121121122212122222111111111", "positions_angstrom": [[6.223, 4.49, 6.507], [6.865, 3.311, 9.361], [8.87, 3.664, 11.177], [2.255, 3.247, 13.162], [5.321, 5.621, 12.182], [0.829, 6.011, 10.268], [1.042, 5.061, 8.996], [8.704, 6.618, 11.447], [9.793, 6.532, 10.243], [4.187, 0.811, 5.856], [7.568, 8.087, 5.958], [6.368, 3.982, 8.035], [7.666, 4.291, 5.759], [4.475, 6.09, 13.488], [9.73, 7.758, 7.439], [1.154, 2.556, 14.15], [4.166, 2.169, 8.051], [7.91, 0.771, 12.24], [9.373, 4.705, 7.693], [8.972, 10.27, 13.032], [4.432, 9.973, 12.862], [4.251, 9.789, 11.27], [4.89, 8.663, 6.311], [9.085, 7.604, 12.625], [4.901, 4.831, 10.81], [5.609, 3.409, 10.407], [7.301, 7.009, 10.766], [7.424, 0.094, 10.853], [3.679, 10.112, 8.15], [10.27, 10.38, 7.167], [7.517, 0.29, 9.231], [9.988, 9.17, 8.181], [6.169, 7.696, 6.767], [6.127, 0.39, 8.332], [5.988, 7.385, 9.883], [2.344, 4.563, 12.243], [9.416, 6.224, 5.41], [9.2, 7.764, 5.904], [8.394, 2.338, 11.972], [10.078, 3.292, 10.168], [5.164, 8.559, 10.656], [1.528, 8.194, 14.189], [1.394, 8.827, 10.372], [8.571, 9.499, 8.858], [10.389, 3.931, 8.706], [5.108, 6.007, 9.709], [7.776, 1.949, 9.16], [7.849, 4.327, 10.126], [1.833, 7.239, 10.418], [0.156, 9.241, 11.266], [9.216, 4.729, 6.063], [3.746, 9.859, 6.53], [6.428, 7.874, 8.391], [5.076, 3.48, 5.901], [2.205, 9.547, 5.989], [0.645, 10.102, 5.834], [0.906, 2.618, 6.164], [0.977, 9.071, 8.801], [0.717, 1.18, 5.362], [3.371, 4.362, 11.035], [3.995, 2.358, 6.43], [5.842, 6.102, 6.469], [2.51, 2.918, 6.038], [4.596, 0.791, 8.813], [4.575, 0.672, 10.416], [0.59, 2.769, 7.784], [10.373, 3.712, 5.487], [2.708, 9.564, 10.895], [10.183, 8.895, 5.138], [4.592, 7.554, 14.08], [4.657, 4.82, 14.458], [2.829, 5.943, 13.075], [9.658, 4.957, 19.72], [5.981, 0.675, 15.783], [7.973, 5.156, 16.348], [0.934, 6.249, 17.912], [0.909, 0.822, 20.013], [6.158, 8.731, 21.11], [2.654, 3.484, 21.112], [6.158, 10.204, 19.721], [1.43, 3.055, 15.73], [9.621, 1.967, 17.284], [6.157, 2.232, 19.528], [0.888, 1.089, 17.748], [4.343, 8.51, 16.715], [4.406, 2.188, 21.485], [0.908, 2.192, 21.486], [4.392, 0.808, 17.964], [5.997, 1.904, 17.322], [9.657, 3.486, 21.113], [2.659, 10.207, 19.727], [9.635, 7.996, 17.441], [6.154, 3.483, 21.112], [10.244, 3.209, 13.65], [0.908, 7.44, 21.486], [9.661, 8.735, 21.114], [4.734, 9.483, 14.778], [2.658, 2.235, 19.527], [6.612, 8.858, 15.262], [4.407, 0.821, 20.012], [4.405, 6.069, 20.006], [7.824, 10.467, 15.004], [6.161, 7.481, 19.523], [4.484, 6.245, 17.926], [7.903, 2.188, 21.484], [1.086, 9.755, 15.21], [6.309, 6.236, 15.982], [2.776, 1.564, 17.084], [7.908, 7.438, 21.479], [0.907, 6.074, 20.01], [6.279, 7.806, 17.24], [0.904, 4.635, 21.539], [6.538, 3.791, 16.83], [9.684, 3.928, 17.042], [2.975, 10.614, 15.706], [4.406, 4.629, 21.534], [0.714, 5.145, 16.185], [0.564, 5.591, 14.236], [9.664, 2.237, 19.529], [2.658, 8.733, 21.112], [2.686, 5.816, 16.129], [4.106, 3.032, 16.824], [8.498, 4.477, 14.558], [7.883, 1.218, 17.876], [7.906, 4.63, 21.535], [7.924, 6.393, 17.962], [9.66, 10.207, 19.726], [7.891, 8.885, 17.605], [8.724, 1.847, 15.437], [6.157, 4.954, 19.72], [2.74, 7.411, 17.415], [9.647, 9.797, 15.88], [4.409, 7.436, 21.479], [2.656, 7.484, 19.526], [9.668, 7.486, 19.526], [1.021, 0.972, 14.155], [7.906, 6.069, 20.008], [9.607, 6.532, 16.095], [2.654, 4.957, 19.724], [7.907, 0.819, 20.013], [4.41, 9.878, 21.537], [7.906, 9.879, 21.538], [0.91, 9.883, 21.542], [4.702, 4.896, 16.374], [9.646, 9.004, 12.329], [8.959, 5.031, 12.145], [0.973, 5.078, 11.607], [1.562, 6.722, 13.82], [6.85, 0.832, 13.435], [1.19, 8.688, 17.042], [9.775, 4.846, 13.611], [8.909, 2.994, 14.437]]}, "run_times": ["melt and quench of 2 cells with the learned potential PET-MAD, 64 runs (152 atoms): 2,042 to 4,110 s each on 4 vCPUs (AMD EPYC, Intel Xeon).", "r²SCAN relaxation, 128 runs (152 atoms): 95 to 919 s each on 16 vCPUs (AMD EPYC, Intel Xeon).", "HSE06 single point, 4 runs (152 atoms): 384 to 696 s each on 16 vCPUs (AMD EPYC, Intel Xeon)."]}